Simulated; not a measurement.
{"material": "amorphous Al₀.₇Y₀.₃O₀.₉₁N₀.₃₉ on 4H-SiC", "family": "amorphous insulators on GaN and silicon carbide", "design": {"channel": "4H-SiC", "host": "Al", "guest": "Y", "share": 0.3, "nitrogen": 0.3}, "what": "one periodic stack of amorphous Al₀.₇Y₀.₃O₀.₉₁N₀.₃₉ and 4H-SiC(0001), with two interfaces", "formula": "Al35Y15C120H24N22O54Si120", "method": "Quenched from the melt with the learned potential PET-MAD, and partly relaxed in r²SCAN with the channel's inner planes held. The barriers use this stack's line-up, HSE06 edges for the channel, and dielectric-dependent PBE0 edges for the vibrating glass. The channel is two mirrored halves, whose backs are capped with hydrogen and face each other across a gap.", "check_against_measurements": {"summary": "Barriers for holes were compared with 18 photoemission values from three groups, mostly of simple oxides on GaN. A change of insulator within one group's values was 0.63 eV off, against 1.03 eV for predicting no change, but among the metal oxides alone it was hardly better than predicting no change. Barriers for electrons failed the same check (1.6 eV off, no better than no change), and oxynitrides, the interface's own dipole and the other properties are unchecked.", "properties": {"barrier for holes": {"bar": "missed, with an error in a change of 0.63 eV, where 0.5 was allowed and predicting no change gives 1.03", "least_change_taken_as_resolved": "0.65 eV"}}, "failed": {"barrier for electrons": "an error in a change of 1.63 eV, against a bar of 0.50 and 1.60 for predicting no change"}}, "known_limit": "Against 12 measured cases on GaN and SiC, ten of this method's conduction edges were within about 0.8 eV, as often high as low. MgO's was about 3 eV too low, and that of an oxide of Al and Ti 1.5 eV too high. So a change in the barrier for electrons between insulators was no better than predicting none.", "caveats": ["By our own rule, a cell is partly crystallised if its cations' strongest Bragg peak is over half a perfect crystal's. Glassy ones have 0.15 to 0.4 of it, and some lie between.", "The hybrid's gaps of these glasses can miss those of real films by about 2 eV either way. Silica's is 9.9 eV against a measured 8.9 (Afanas'ev and Stesmans, 2000), and MgO's barriers on GaN are 2.3 eV for holes and 0.1 for electrons, against a measured 1.2 and 2.8 (Supardan and colleagues, 2019)."], "against_photoemission": "This very pair wasn't compared. In the check's Al₂O₃ on 4H-SiC, the insulator's conduction edge over the channel's valence edge is 0.82 eV below one group's measured value, and the barrier for holes is 0.71 eV above one group's measured value. Nitrogen moves the valence edge, and this design may miss by another amount.", "quench_ps": 13.8, "partly_crystallised": false, "strongest_bragg_peak_of_the_cations": 0.255, "barriers_ev": {"electrons": 0.457, "holes": 1.415}, "r2scan_gap_at_one_k_point_ev": 2.701, "largest_force_left_ev_angstrom": 0.07, "structure_from_learned_potential": {"lattice_angstrom": [[9.228, 5.328, 0.0], [-9.228, 5.328, 0.0], [0.0, 0.0, 45.571]], "sites_fractional": [["Si", 0.0037, 0.5043, 0.6023], ["Si", 0.1713, 0.8374, 0.6017], ["Si", 0.9995, 0.0023, 0.6007], ["Si", 0.1618, 0.3303, 0.6018], ["Si", 0.3336, 0.6679, 0.6003], ["Si", 0.3377, 0.1697, 0.604], ["Si", 0.4938, 0.4989, 0.6032], ["Si", 0.6666, 0.8342, 0.6014], ["Si", 0.502, 0.0015, 0.5995], ["Si", 0.6654, 0.3353, 0.6001], ["Si", 0.8336, 0.6672, 0.603], ["Si", 0.8313, 0.1686, 0.6026], ["C", 0.1689, 0.6707, 0.587], ["C", 0.3354, 0.0033, 0.5877], ["C", 0.1686, 0.1673, 0.5885], ["C", 0.3291, 0.4985, 0.5881], ["C", 0.5011, 0.8338, 0.5871], ["C", 0.4985, 0.3358, 0.5876], ["C", 0.6657, 0.6662, 0.5892], ["C", 0.8326, 0.0012, 0.5876], ["C", 0.6673, 0.1687, 0.5873], ["C", 0.8346, 0.5026, 0.5882], ["C", 0.0005, 0.8343, 0.5889], ["C", 0.9982, 0.3335, 0.5882], ["Si", 0.1669, 0.6673, 0.546], ["Si", 0.3336, 0.0009, 0.5462], ["Si", 0.1675, 0.1671, 0.5465], ["Si", 0.3322, 0.4991, 0.5463], ["Si", 0.5001, 0.8332, 0.5457], ["Si", 0.4992, 0.3337, 0.5464], ["Si", 0.6666, 0.6662, 0.5468], ["Si", 0.8332, 0.0003, 0.5462], ["Si", 0.6671, 0.1672, 0.5459], ["Si", 0.8336, 0.5009, 0.5465], ["Si", 0.9998, 0.833, 0.5465], ["Si", 0.9996, 0.3332, 0.5465], ["C", 0.1667, 0.5, 0.5324], ["C", 0.3333, 0.8333, 0.5324], ["C", 0.1667, 1.0, 0.5324], ["C", 0.3333, 0.3333, 0.5324], ["C", 0.5, 0.6667, 0.5324], ["C", 0.5, 0.1667, 0.5324], ["C", 0.6667, 0.5, 0.5324], ["C", 0.8333, 0.8333, 0.5324], ["C", 0.6667, 1.0, 0.5324], ["C", 0.8333, 0.3333, 0.5324], ["C", 0.0, 0.6667, 0.5324], ["C", 0.0, 0.1667, 0.5324], ["Si", 0.1667, 0.5, 0.4908], ["Si", 0.3333, 0.8333, 0.4908], ["Si", 0.1667, 1.0, 0.4908], ["Si", 0.3333, 0.3333, 0.4908], ["Si", 0.5, 0.6667, 0.4908], ["Si", 0.5, 0.1667, 0.4908], ["Si", 0.6667, 0.5, 0.4908], ["Si", 0.8333, 0.8333, 0.4908], ["Si", 0.6667, 1.0, 0.4908], ["Si", 0.8333, 0.3333, 0.4908], ["Si", 0.0, 0.6667, 0.4908], ["Si", 0.0, 0.1667, 0.4908], ["C", 0.1667, 0.6667, 0.477], ["C", 0.3333, 0.0, 0.477], ["C", 0.1667, 0.1667, 0.477], ["C", 0.3333, 0.5, 0.477], ["C", 0.5, 0.8333, 0.477], ["C", 0.5, 0.3333, 0.477], ["C", 0.6667, 0.6667, 0.477], ["C", 0.8333, 0.0, 0.477], ["C", 0.6667, 0.1667, 0.477], ["C", 0.8333, 0.5, 0.477], ["C", 0.0, 0.8333, 0.477], ["C", 0.0, 0.3333, 0.477], ["Si", 0.1667, 0.6667, 0.4356], ["Si", 0.3333, 0.0, 0.4356], ["Si", 0.1667, 0.1667, 0.4356], ["Si", 0.3333, 0.5, 0.4356], ["Si", 0.5, 0.8333, 0.4356], ["Si", 0.5, 0.3333, 0.4356], ["Si", 0.6667, 0.6667, 0.4356], ["Si", 0.8333, 0.0, 0.4356], ["Si", 0.6667, 0.1667, 0.4356], ["Si", 0.8333, 0.5, 0.4356], ["Si", 0.0, 0.8333, 0.4356], ["Si", 0.0, 0.3333, 0.4356], ["C", 1.0, 0.5, 0.4219], ["C", 0.1667, 0.8333, 0.4219], ["C", 0.0, 0.0, 0.4219], ["C", 0.1667, 0.3333, 0.4219], ["C", 0.3333, 0.6667, 0.4219], ["C", 0.3333, 0.1667, 0.4219], ["C", 0.5, 0.5, 0.4219], ["C", 0.6667, 0.8333, 0.4219], ["C", 0.5, 1.0, 0.4219], ["C", 0.6667, 0.3333, 0.4219], ["C", 0.8333, 0.6667, 0.4219], ["C", 0.8333, 0.1667, 0.4219], ["Si", 1.0, 0.5, 0.3803], ["Si", 0.1667, 0.8333, 0.3803], ["Si", 0.0, 0.0, 0.3803], ["Si", 0.1667, 0.3333, 0.3803], ["Si", 0.3333, 0.6667, 0.3803], ["Si", 0.3333, 0.1667, 0.3803], ["Si", 0.5, 0.5, 0.3803], ["Si", 0.6667, 0.8333, 0.3803], ["Si", 0.5, 1.0, 0.3803], ["Si", 0.6667, 0.3333, 0.3803], ["Si", 0.8333, 0.6667, 0.3803], ["Si", 0.8333, 0.1667, 0.3803], ["C", 0.1667, 0.6667, 0.3665], ["C", 0.3333, 0.0, 0.3665], ["C", 0.1667, 0.1667, 0.3665], ["C", 0.3333, 0.5, 0.3665], ["C", 0.5, 0.8333, 0.3665], ["C", 0.5, 0.3333, 0.3665], ["C", 0.6667, 0.6667, 0.3665], ["C", 0.8333, 0.0, 0.3665], ["C", 0.6667, 0.1667, 0.3665], ["C", 0.8333, 0.5, 0.3665], ["C", 0.0, 0.8333, 0.3665], ["C", 0.0, 0.3333, 0.3665], ["H", 0.1667, 0.6667, 0.343], ["H", 0.3333, 0.0, 0.343], ["H", 0.1667, 0.1667, 0.343], ["H", 0.3333, 0.5, 0.343], ["H", 0.5, 0.8333, 0.343], ["H", 0.5, 0.3333, 0.343], ["H", 0.6667, 0.6667, 0.343], ["H", 0.8333, 0.0, 0.343], ["H", 0.6667, 0.1667, 0.343], ["H", 0.8333, 0.5, 0.343], ["H", 0.0, 0.8333, 0.343], ["H", 0.0, 0.3333, 0.343], ["Si", 0.9996, 0.5016, 0.0016], ["Si", 0.1661, 0.8369, 0.0006], ["Si", 0.0042, 0.9992, 0.9977], ["Si", 0.1678, 0.3353, 0.001], ["Si", 0.3309, 0.6697, 0.9994], ["Si", 0.3359, 0.1724, 0.9988], ["Si", 0.4989, 0.5023, 0.0002], ["Si", 0.6679, 0.8344, 0.999], ["Si", 0.5033, 0.0013, 0.9991], ["Si", 0.6648, 0.3318, 0.0001], ["Si", 0.8313, 0.6648, 0.9999], ["Si", 0.8363, 0.1644, 0.0009], ["C", 0.1656, 0.6698, 0.0145], ["C", 0.3362, 0.0036, 0.0125], ["C", 0.1678, 0.1678, 0.0132], ["C", 0.3315, 0.5021, 0.014], ["C", 0.5019, 0.8351, 0.0131], ["C", 0.5005, 0.3349, 0.014], ["C", 0.667, 0.6688, 0.0136], ["C", 0.8357, 0.9984, 0.0131], ["C", 0.6689, 0.1662, 0.0133], ["C", 0.831, 0.499, 0.0139], ["C", 0.9987, 0.8327, 0.0136], ["C", 0.0001, 0.333, 0.0141], ["Si", 0.1667, 0.6675, 0.0555], ["Si", 0.3341, 0.0008, 0.0548], ["Si", 0.167, 0.1668, 0.0549], ["Si", 0.3329, 0.5003, 0.0552], ["Si", 0.5005, 0.8337, 0.0549], ["Si", 0.4998, 0.3334, 0.0552], ["Si", 0.6668, 0.6673, 0.0551], ["Si", 0.8338, 0.9992, 0.0549], ["Si", 0.6668, 0.1663, 0.0552], ["Si", 0.8326, 0.5, 0.0553], ["Si", 0.9995, 0.8332, 0.0551], ["Si", 0.0002, 0.3331, 0.0556], ["C", 0.1667, 0.5, 0.0689], ["C", 0.3333, 0.8333, 0.0689], ["C", 0.1667, 1.0, 0.0689], ["C", 0.3333, 0.3333, 0.0689], ["C", 0.5, 0.6667, 0.0689], ["C", 0.5, 0.1667, 0.0689], ["C", 0.6667, 0.5, 0.0689], ["C", 0.8333, 0.8333, 0.0689], ["C", 0.6667, 1.0, 0.0689], ["C", 0.8333, 0.3333, 0.0689], ["C", 0.0, 0.6667, 0.0689], ["C", 0.0, 0.1667, 0.0689], ["Si", 0.1667, 0.5, 0.1105], ["Si", 0.3333, 0.8333, 0.1105], ["Si", 0.1667, 1.0, 0.1105], ["Si", 0.3333, 0.3333, 0.1105], ["Si", 0.5, 0.6667, 0.1105], ["Si", 0.5, 0.1667, 0.1105], ["Si", 0.6667, 0.5, 0.1105], ["Si", 0.8333, 0.8333, 0.1105], ["Si", 0.6667, 1.0, 0.1105], ["Si", 0.8333, 0.3333, 0.1105], ["Si", 0.0, 0.6667, 0.1105], ["Si", 0.0, 0.1667, 0.1105], ["C", 0.1667, 0.6667, 0.1243], ["C", 0.3333, 0.0, 0.1243], ["C", 0.1667, 0.1667, 0.1243], ["C", 0.3333, 0.5, 0.1243], ["C", 0.5, 0.8333, 0.1243], ["C", 0.5, 0.3333, 0.1243], ["C", 0.6667, 0.6667, 0.1243], ["C", 0.8333, 0.0, 0.1243], ["C", 0.6667, 0.1667, 0.1243], ["C", 0.8333, 0.5, 0.1243], ["C", 0.0, 0.8333, 0.1243], ["C", 0.0, 0.3333, 0.1243], ["Si", 0.1667, 0.6667, 0.1658], ["Si", 0.3333, 0.0, 0.1658], ["Si", 0.1667, 0.1667, 0.1658], ["Si", 0.3333, 0.5, 0.1658], ["Si", 0.5, 0.8333, 0.1658], ["Si", 0.5, 0.3333, 0.1658], ["Si", 0.6667, 0.6667, 0.1658], ["Si", 0.8333, 0.0, 0.1658], ["Si", 0.6667, 0.1667, 0.1658], ["Si", 0.8333, 0.5, 0.1658], ["Si", 0.0, 0.8333, 0.1658], ["Si", 0.0, 0.3333, 0.1658], ["C", 1.0, 0.5, 0.1794], ["C", 0.1667, 0.8333, 0.1794], ["C", 0.0, 0.0, 0.1794], ["C", 0.1667, 0.3333, 0.1794], ["C", 0.3333, 0.6667, 0.1794], ["C", 0.3333, 0.1667, 0.1794], ["C", 0.5, 0.5, 0.1794], ["C", 0.6667, 0.8333, 0.1794], ["C", 0.5, 1.0, 0.1794], ["C", 0.6667, 0.3333, 0.1794], ["C", 0.8333, 0.6667, 0.1794], ["C", 0.8333, 0.1667, 0.1794], ["Si", 1.0, 0.5, 0.221], ["Si", 0.1667, 0.8333, 0.221], ["Si", 0.0, 0.0, 0.221], ["Si", 0.1667, 0.3333, 0.221], ["Si", 0.3333, 0.6667, 0.221], ["Si", 0.3333, 0.1667, 0.221], ["Si", 0.5, 0.5, 0.221], ["Si", 0.6667, 0.8333, 0.221], ["Si", 0.5, 1.0, 0.221], ["Si", 0.6667, 0.3333, 0.221], ["Si", 0.8333, 0.6667, 0.221], ["Si", 0.8333, 0.1667, 0.221], ["C", 0.1667, 0.6667, 0.2348], ["C", 0.3333, 0.0, 0.2348], ["C", 0.1667, 0.1667, 0.2348], ["C", 0.3333, 0.5, 0.2348], ["C", 0.5, 0.8333, 0.2348], ["C", 0.5, 0.3333, 0.2348], ["C", 0.6667, 0.6667, 0.2348], ["C", 0.8333, 0.0, 0.2348], ["C", 0.6667, 0.1667, 0.2348], ["C", 0.8333, 0.5, 0.2348], ["C", 0.0, 0.8333, 0.2348], ["C", 0.0, 0.3333, 0.2348], ["H", 0.1667, 0.6667, 0.2583], ["H", 0.3333, 0.0, 0.2583], ["H", 0.1667, 0.1667, 0.2583], ["H", 0.3333, 0.5, 0.2583], ["H", 0.5, 0.8333, 0.2583], ["H", 0.5, 0.3333, 0.2583], ["H", 0.6667, 0.6667, 0.2583], ["H", 0.8333, 0.0, 0.2583], ["H", 0.6667, 0.1667, 0.2583], ["H", 0.8333, 0.5, 0.2583], ["H", 0.0, 0.8333, 0.2583], ["H", 0.0, 0.3333, 0.2583], ["N", 0.19, 0.8473, 0.64], ["O", 0.6593, 0.8406, 0.638], ["N", 0.3821, 0.2291, 0.8585], ["O", 0.8478, 0.0167, 0.9064], ["N", 0.6285, 0.6652, 0.7944], ["Al", 0.4641, 0.1953, 0.8257], ["Y", 0.3297, 0.5575, 0.8844], ["Al", 0.6255, 0.4037, 0.7264], ["O", 0.7572, 0.8897, 0.7474], ["O", 0.5088, 0.9985, 0.6366], ["O", 0.9752, 0.687, 0.7004], ["N", 0.1329, 0.5213, 0.8607], ["Al", 0.6026, 0.4937, 0.7777], ["Al", 0.1799, 0.0075, 0.9408], ["N", 0.0192, 0.5009, 0.7564], ["O", 0.5835, 0.3514, 0.8021], ["O", 0.1968, 0.6787, 0.8004], ["Al", 0.5883, 0.8051, 0.7716], ["O", 0.3451, 0.021, 0.9204], ["O", 0.3769, 0.9761, 0.6907], ["O", 0.1454, 0.1324, 0.7484], ["O", 0.9972, 0.7795, 0.7825], ["Al", 0.9834, 0.1578, 0.6542], ["O", 0.5158, 0.0074, 0.9619], ["Y", 0.8867, 0.7719, 0.739], ["O", 0.1161, 0.3667, 0.8], ["O", 0.1421, 0.3091, 0.639], ["N", 0.338, 0.1816, 0.9602], ["Y", 0.8806, 0.1441, 0.7902], ["O", 0.1761, 0.7823, 0.8593], ["Al", 0.0788, 0.6116, 0.7179], ["Al", 0.2398, 0.6846, 0.8369], ["Al", 0.3244, 0.2136, 0.7629], ["N", 0.4375, 0.7457, 0.8414], ["Al", 0.9847, 0.0403, 0.8797], ["O", 0.6429, 0.275, 0.8473], ["N", 0.4634, 0.3941, 0.7485], ["Al", 0.5802, 0.127, 0.7585], ["Y", 0.2503, 0.8859, 0.7784], ["O", 0.9812, 0.121, 0.6928], ["Al", 0.3925, 0.5119, 0.7335], ["O", 0.4375, 0.0131, 0.8205], ["Al", 0.5105, 0.3444, 0.6551], ["O", 0.8617, 0.1636, 0.9639], ["Al", 0.6556, 0.6541, 0.9475], ["O", 0.9135, 0.1921, 0.7416], ["Al", 0.5001, 0.6225, 0.8253], ["O", 0.6259, 0.0099, 0.8647], ["O", 0.6702, 0.6292, 0.9102], ["Y", 0.6648, 0.8179, 0.8825], ["Al", 0.1587, 0.6778, 0.9493], ["O", 0.0833, 0.6635, 0.915], ["Al", 0.1919, 0.5395, 0.7769], ["O", 0.8663, 0.5319, 0.8134], ["Al", 0.4894, 0.8266, 0.9451], ["Y", 0.8319, 0.4852, 0.9313], ["O", 0.3321, 0.3666, 0.9089], ["Al", 0.338, 0.3524, 0.9478], ["O", 0.8103, 0.6479, 0.9636], ["O", 0.656, 0.3151, 0.9642], ["N", 0.0057, 0.5004, 0.9643], ["O", 0.8352, 0.8411, 0.6962], ["Al", 0.2537, 0.2117, 0.8857], ["Y", 0.4117, 0.8266, 0.7146], ["O", 0.9961, 0.0113, 0.6375], ["O", 0.9511, 0.4222, 0.7025], ["Al", 0.802, 0.9794, 0.7116], ["Al", 0.0819, 0.2178, 0.7249], ["O", 0.5308, 0.9413, 0.7565], ["Al", 0.8765, 0.3394, 0.7358], ["O", 0.126, 0.0527, 0.9038], ["O", 0.4056, 0.1042, 0.7601], ["N", 0.8234, 0.1559, 0.6406], ["N", 0.4774, 0.4903, 0.6407], ["Y", 0.2857, 0.4878, 0.6697], ["Al", 0.8539, 0.9997, 0.9457], ["N", 0.0112, 0.9965, 0.9603], ["O", 0.6782, 0.9428, 0.8034], ["Al", 0.1793, 0.6787, 0.6521], ["O", 0.3297, 0.6683, 0.6368], ["Al", 0.0713, 0.3578, 0.8387], ["O", 0.348, 0.4591, 0.8368], ["N", 0.1061, 0.2148, 0.8587], ["N", 0.7644, 0.5449, 0.7533], ["O", 0.1664, 0.3387, 0.9628], ["O", 0.2954, 0.184, 0.8024], ["Y", 0.6024, 0.4277, 0.8771], ["Al", 0.5004, 0.1643, 0.9416], ["Y", 0.777, 0.2333, 0.8794], ["O", 0.6261, 0.6253, 0.8529], ["O", 0.6538, 0.9641, 0.692], ["N", 0.6217, 0.4418, 0.6879], ["O", 0.202, 0.7787, 0.7381], ["Al", 0.5531, 0.9394, 0.829], ["O", 0.8375, 0.6756, 0.6403], ["Al", 0.7521, 0.3407, 0.8154], ["O", 0.6806, 0.2648, 0.7317], ["Y", 0.8358, 0.4588, 0.6685], ["Y", 0.8316, 0.7268, 0.8236], ["N", 0.325, 0.6898, 0.9627], ["Y", 0.0138, 0.8543, 0.6671], ["Al", 0.0433, 0.6138, 0.8782], ["O", 0.85, 0.5125, 0.8804], ["O", 0.2149, 0.6458, 0.689], ["N", 0.3574, 0.1696, 0.6418], ["Al", 0.0019, 0.3376, 0.9491], ["O", 0.4692, 0.6274, 0.7012], ["N", 0.3805, 0.6343, 0.7604], ["Al", 0.6603, 0.997, 0.6541], ["O", 0.2238, 0.3865, 0.7149], ["O", 0.9318, 0.3374, 0.9151], ["Al", 0.9288, 0.5818, 0.7769], ["O", 0.6591, 0.338, 0.6361], ["Y", 0.6444, 0.661, 0.6711], ["Al", 0.267, 0.27, 0.8324], ["O", 0.7272, 0.2187, 0.785], ["N", 0.0201, 0.5209, 0.639], ["O", 0.6177, 0.2687, 0.9102], ["N", 0.6703, 0.8381, 0.9591], ["N", 0.4565, 0.7824, 0.9059], ["O", 0.8789, 0.2716, 0.8328], ["N", 0.4936, 0.5059, 0.9632], ["Al", 0.3604, 0.0094, 0.6549], ["O", 0.1607, 0.8395, 0.9637], ["Y", 0.387, 0.9289, 0.8829], ["O", 0.8822, 0.8946, 0.8564]]}, "structure_after_r2scan": {"lattice_angstrom": [[9.228, 5.328, 0.0], [-9.228, 5.328, 0.0], [0.0, 0.0, 45.571]], "sites_fractional": [["Si", 0.003, 0.5028, 0.6023], ["Si", 0.1711, 0.8354, 0.6016], ["Si", 0.9991, 0.0008, 0.6007], ["Si", 0.1611, 0.3286, 0.6016], ["Si", 0.3331, 0.6659, 0.6002], ["Si", 0.3374, 0.1679, 0.6039], ["Si", 0.4935, 0.4971, 0.6031], ["Si", 0.666, 0.8326, 0.6011], ["Si", 0.5017, 0.9998, 0.5994], ["Si", 0.6654, 0.334, 0.6], ["Si", 0.8329, 0.6659, 0.6028], ["Si", 0.831, 0.1668, 0.6026], ["C", 0.1685, 0.6689, 0.5869], ["C", 0.3352, 0.0018, 0.5877], ["C", 0.1684, 0.1661, 0.5885], ["C", 0.3288, 0.497, 0.588], ["C", 0.5004, 0.8323, 0.5871], ["C", 0.4984, 0.3341, 0.5875], ["C", 0.6651, 0.665, 0.589], ["C", 0.8324, 0.9997, 0.5875], ["C", 0.6668, 0.1673, 0.5873], ["C", 0.8341, 0.5013, 0.588], ["C", 0.0003, 0.8332, 0.5889], ["C", 0.9979, 0.3323, 0.5881], ["Si", 0.1669, 0.6671, 0.546], ["Si", 0.3336, 0.0006, 0.5462], ["Si", 0.1676, 0.1669, 0.5466], ["Si", 0.332, 0.4988, 0.5464], ["Si", 0.4999, 0.833, 0.5458], ["Si", 0.4991, 0.3334, 0.5464], ["Si", 0.6664, 0.666, 0.5468], ["Si", 0.8332, 0.0001, 0.5462], ["Si", 0.6671, 0.1669, 0.5459], ["Si", 0.8336, 0.5006, 0.5465], ["Si", 0.9998, 0.8329, 0.5466], ["Si", 0.9994, 0.333, 0.5466], ["C", 0.1667, 0.5, 0.5324], ["C", 0.3333, 0.8333, 0.5324], ["C", 0.1667, 1.0, 0.5324], ["C", 0.3333, 0.3333, 0.5324], ["C", 0.5, 0.6667, 0.5324], ["C", 0.5, 0.1667, 0.5324], ["C", 0.6667, 0.5, 0.5324], ["C", 0.8333, 0.8333, 0.5324], ["C", 0.6667, 1.0, 0.5324], ["C", 0.8333, 0.3333, 0.5324], ["C", 0.0, 0.6667, 0.5324], ["C", 0.0, 0.1667, 0.5324], ["Si", 0.1667, 0.5, 0.4908], ["Si", 0.3333, 0.8333, 0.4908], ["Si", 0.1667, 1.0, 0.4908], ["Si", 0.3333, 0.3333, 0.4908], ["Si", 0.5, 0.6667, 0.4908], ["Si", 0.5, 0.1667, 0.4908], ["Si", 0.6667, 0.5, 0.4908], ["Si", 0.8333, 0.8333, 0.4908], ["Si", 0.6667, 1.0, 0.4908], ["Si", 0.8333, 0.3333, 0.4908], ["Si", 0.0, 0.6667, 0.4908], ["Si", 0.0, 0.1667, 0.4908], ["C", 0.1667, 0.6667, 0.477], ["C", 0.3333, 0.0, 0.477], ["C", 0.1667, 0.1667, 0.477], ["C", 0.3333, 0.5, 0.477], ["C", 0.5, 0.8333, 0.477], ["C", 0.5, 0.3333, 0.477], ["C", 0.6667, 0.6667, 0.477], ["C", 0.8333, 0.0, 0.477], ["C", 0.6667, 0.1667, 0.477], ["C", 0.8333, 0.5, 0.477], ["C", 0.0, 0.8333, 0.477], ["C", 0.0, 0.3333, 0.477], ["Si", 0.1667, 0.6667, 0.4356], ["Si", 0.3333, 0.0, 0.4356], ["Si", 0.1667, 0.1667, 0.4356], ["Si", 0.3333, 0.5, 0.4356], ["Si", 0.5, 0.8333, 0.4356], ["Si", 0.5, 0.3333, 0.4356], ["Si", 0.6667, 0.6667, 0.4356], ["Si", 0.8333, 0.0, 0.4356], ["Si", 0.6667, 0.1667, 0.4356], ["Si", 0.8333, 0.5, 0.4356], ["Si", 0.0, 0.8333, 0.4356], ["Si", 0.0, 0.3333, 0.4356], ["C", 1.0, 0.5, 0.4219], ["C", 0.1667, 0.8333, 0.4219], ["C", 0.0, 0.0, 0.4219], ["C", 0.1667, 0.3333, 0.4219], ["C", 0.3333, 0.6667, 0.4219], ["C", 0.3333, 0.1667, 0.4219], ["C", 0.5, 0.5, 0.4219], ["C", 0.6667, 0.8333, 0.4219], ["C", 0.5, 1.0, 0.4219], ["C", 0.6667, 0.3333, 0.4219], ["C", 0.8333, 0.6667, 0.4219], ["C", 0.8333, 0.1667, 0.4219], ["Si", 1.0, 0.5, 0.3803], ["Si", 0.1667, 0.8333, 0.3803], ["Si", 0.0, 0.0, 0.3803], ["Si", 0.1667, 0.3333, 0.3803], ["Si", 0.3333, 0.6667, 0.3803], ["Si", 0.3333, 0.1667, 0.3803], ["Si", 0.5, 0.5, 0.3803], ["Si", 0.6667, 0.8333, 0.3803], ["Si", 0.5, 1.0, 0.3803], ["Si", 0.6667, 0.3333, 0.3803], ["Si", 0.8333, 0.6667, 0.3803], ["Si", 0.8333, 0.1667, 0.3803], ["C", 0.1667, 0.6667, 0.3665], ["C", 0.3333, 0.0, 0.3665], ["C", 0.1667, 0.1667, 0.3665], ["C", 0.3333, 0.5, 0.3665], ["C", 0.5, 0.8333, 0.3665], ["C", 0.5, 0.3333, 0.3665], ["C", 0.6667, 0.6667, 0.3665], ["C", 0.8333, 0.0, 0.3665], ["C", 0.6667, 0.1667, 0.3665], ["C", 0.8333, 0.5, 0.3665], ["C", 0.0, 0.8333, 0.3665], ["C", 0.0, 0.3333, 0.3665], ["H", 0.1667, 0.6667, 0.343], ["H", 0.3333, 0.0, 0.343], ["H", 0.1667, 0.1667, 0.343], ["H", 0.3333, 0.5, 0.343], ["H", 0.5, 0.8333, 0.343], ["H", 0.5, 0.3333, 0.343], ["H", 0.6667, 0.6667, 0.343], ["H", 0.8333, 0.0, 0.343], ["H", 0.6667, 0.1667, 0.343], ["H", 0.8333, 0.5, 0.343], ["H", 0.0, 0.8333, 0.343], ["H", 0.0, 0.3333, 0.343], ["Si", 0.999, 0.5002, 0.0013], ["Si", 0.1654, 0.8352, 0.0005], ["Si", 0.0036, 0.998, 0.9976], ["Si", 0.1674, 0.3338, 0.0011], ["Si", 0.3302, 0.6679, 0.9991], ["Si", 0.3353, 0.1707, 0.9989], ["Si", 0.4983, 0.5004, 0.0], ["Si", 0.6671, 0.8332, 0.9988], ["Si", 0.5026, 0.0001, 0.9991], ["Si", 0.6642, 0.3303, 0.0001], ["Si", 0.8307, 0.6633, 0.9997], ["Si", 0.8354, 0.1633, 0.0008], ["C", 0.1652, 0.6684, 0.0144], ["C", 0.3355, 0.002, 0.0125], ["C", 0.1672, 0.1665, 0.0132], ["C", 0.3313, 0.5008, 0.0139], ["C", 0.5011, 0.8337, 0.013], ["C", 0.5002, 0.3336, 0.014], ["C", 0.6666, 0.6676, 0.0135], ["C", 0.8349, 0.9975, 0.013], ["C", 0.6684, 0.1651, 0.0133], ["C", 0.8307, 0.4978, 0.0138], ["C", 0.9983, 0.8313, 0.0134], ["C", 0.9997, 0.3318, 0.014], ["Si", 0.1664, 0.6672, 0.0554], ["Si", 0.334, 0.0006, 0.0547], ["Si", 0.1669, 0.1665, 0.0549], ["Si", 0.3328, 0.5001, 0.0552], ["Si", 0.5004, 0.8334, 0.0548], ["Si", 0.4997, 0.3332, 0.0551], ["Si", 0.6666, 0.6671, 0.055], ["Si", 0.8336, 0.9989, 0.0548], ["Si", 0.6668, 0.166, 0.0551], ["Si", 0.8325, 0.4998, 0.0552], ["Si", 0.9993, 0.8328, 0.0549], ["Si", 0.0001, 0.3329, 0.0556], ["C", 0.1667, 0.5, 0.0689], ["C", 0.3333, 0.8333, 0.0689], ["C", 0.1667, 1.0, 0.0689], ["C", 0.3333, 0.3333, 0.0689], ["C", 0.5, 0.6667, 0.0689], ["C", 0.5, 0.1667, 0.0689], ["C", 0.6667, 0.5, 0.0689], ["C", 0.8333, 0.8333, 0.0689], ["C", 0.6667, 1.0, 0.0689], ["C", 0.8333, 0.3333, 0.0689], ["C", 0.0, 0.6667, 0.0689], ["C", 0.0, 0.1667, 0.0689], ["Si", 0.1667, 0.5, 0.1105], ["Si", 0.3333, 0.8333, 0.1105], ["Si", 0.1667, 1.0, 0.1105], ["Si", 0.3333, 0.3333, 0.1105], ["Si", 0.5, 0.6667, 0.1105], ["Si", 0.5, 0.1667, 0.1105], ["Si", 0.6667, 0.5, 0.1105], ["Si", 0.8333, 0.8333, 0.1105], ["Si", 0.6667, 1.0, 0.1105], ["Si", 0.8333, 0.3333, 0.1105], ["Si", 0.0, 0.6667, 0.1105], ["Si", 0.0, 0.1667, 0.1105], ["C", 0.1667, 0.6667, 0.1243], ["C", 0.3333, 0.0, 0.1243], ["C", 0.1667, 0.1667, 0.1243], ["C", 0.3333, 0.5, 0.1243], ["C", 0.5, 0.8333, 0.1243], ["C", 0.5, 0.3333, 0.1243], ["C", 0.6667, 0.6667, 0.1243], ["C", 0.8333, 0.0, 0.1243], ["C", 0.6667, 0.1667, 0.1243], ["C", 0.8333, 0.5, 0.1243], ["C", 0.0, 0.8333, 0.1243], ["C", 0.0, 0.3333, 0.1243], ["Si", 0.1667, 0.6667, 0.1658], ["Si", 0.3333, 0.0, 0.1658], ["Si", 0.1667, 0.1667, 0.1658], ["Si", 0.3333, 0.5, 0.1658], ["Si", 0.5, 0.8333, 0.1658], ["Si", 0.5, 0.3333, 0.1658], ["Si", 0.6667, 0.6667, 0.1658], ["Si", 0.8333, 0.0, 0.1658], ["Si", 0.6667, 0.1667, 0.1658], ["Si", 0.8333, 0.5, 0.1658], ["Si", 0.0, 0.8333, 0.1658], ["Si", 0.0, 0.3333, 0.1658], ["C", 1.0, 0.5, 0.1794], ["C", 0.1667, 0.8333, 0.1794], ["C", 0.0, 0.0, 0.1794], ["C", 0.1667, 0.3333, 0.1794], ["C", 0.3333, 0.6667, 0.1794], ["C", 0.3333, 0.1667, 0.1794], ["C", 0.5, 0.5, 0.1794], ["C", 0.6667, 0.8333, 0.1794], ["C", 0.5, 1.0, 0.1794], ["C", 0.6667, 0.3333, 0.1794], ["C", 0.8333, 0.6667, 0.1794], ["C", 0.8333, 0.1667, 0.1794], ["Si", 1.0, 0.5, 0.221], ["Si", 0.1667, 0.8333, 0.221], ["Si", 0.0, 0.0, 0.221], ["Si", 0.1667, 0.3333, 0.221], ["Si", 0.3333, 0.6667, 0.221], ["Si", 0.3333, 0.1667, 0.221], ["Si", 0.5, 0.5, 0.221], ["Si", 0.6667, 0.8333, 0.221], ["Si", 0.5, 1.0, 0.221], ["Si", 0.6667, 0.3333, 0.221], ["Si", 0.8333, 0.6667, 0.221], ["Si", 0.8333, 0.1667, 0.221], ["C", 0.1667, 0.6667, 0.2348], ["C", 0.3333, 0.0, 0.2348], ["C", 0.1667, 0.1667, 0.2348], ["C", 0.3333, 0.5, 0.2348], ["C", 0.5, 0.8333, 0.2348], ["C", 0.5, 0.3333, 0.2348], ["C", 0.6667, 0.6667, 0.2348], ["C", 0.8333, 0.0, 0.2348], ["C", 0.6667, 0.1667, 0.2348], ["C", 0.8333, 0.5, 0.2348], ["C", 0.0, 0.8333, 0.2348], ["C", 0.0, 0.3333, 0.2348], ["H", 0.1667, 0.6667, 0.2583], ["H", 0.3333, 0.0, 0.2583], ["H", 0.1667, 0.1667, 0.2583], ["H", 0.3333, 0.5, 0.2583], ["H", 0.5, 0.8333, 0.2583], ["H", 0.5, 0.3333, 0.2583], ["H", 0.6667, 0.6667, 0.2583], ["H", 0.8333, 0.0, 0.2583], ["H", 0.6667, 0.1667, 0.2583], ["H", 0.8333, 0.5, 0.2583], ["H", 0.0, 0.8333, 0.2583], ["H", 0.0, 0.3333, 0.2583], ["N", 0.1909, 0.8444, 0.6398], ["O", 0.658, 0.8378, 0.6377], ["N", 0.3801, 0.2227, 0.8586], ["O", 0.8459, 0.0124, 0.9062], ["N", 0.6255, 0.658, 0.7942], ["Al", 0.4632, 0.1897, 0.8259], ["Y", 0.3291, 0.5555, 0.8847], ["Al", 0.6248, 0.3982, 0.7263], ["O", 0.7544, 0.88, 0.7467], ["O", 0.509, 0.9963, 0.6365], ["O", 0.9737, 0.6802, 0.6999], ["N", 0.132, 0.5175, 0.8605], ["Al", 0.6015, 0.4872, 0.7778], ["Al", 0.178, 0.0053, 0.9409], ["N", 0.0185, 0.4969, 0.7561], ["O", 0.5823, 0.3458, 0.8025], ["O", 0.1959, 0.6741, 0.8004], ["Al", 0.5882, 0.799, 0.7716], ["O", 0.3446, 0.0202, 0.9201], ["O", 0.3761, 0.9705, 0.6905], ["O", 0.1462, 0.1246, 0.7474], ["O", 0.9953, 0.7741, 0.7823], ["Al", 0.9832, 0.1546, 0.6543], ["O", 0.515, 0.006, 0.9618], ["Y", 0.8877, 0.7659, 0.7385], ["O", 0.1126, 0.3616, 0.7998], ["O", 0.1406, 0.3066, 0.6387], ["N", 0.3369, 0.1789, 0.9602], ["Y", 0.8796, 0.1413, 0.7909], ["O", 0.1772, 0.7787, 0.8591], ["Al", 0.0782, 0.606, 0.7177], ["Al", 0.2403, 0.6808, 0.8368], ["Al", 0.3241, 0.2074, 0.7627], ["N", 0.4371, 0.7397, 0.8411], ["Al", 0.9829, 0.0358, 0.8794], ["O", 0.6419, 0.2698, 0.8478], ["N", 0.4629, 0.3883, 0.7482], ["Al", 0.5807, 0.1218, 0.7586], ["Y", 0.2471, 0.8809, 0.7786], ["O", 0.9795, 0.1162, 0.6929], ["Al", 0.3917, 0.5068, 0.7335], ["O", 0.437, 0.0076, 0.8207], ["Al", 0.5109, 0.3412, 0.655], ["O", 0.8608, 0.162, 0.9638], ["Al", 0.654, 0.6519, 0.9475], ["O", 0.9148, 0.1878, 0.742], ["Al", 0.4981, 0.6153, 0.8253], ["O", 0.6269, 0.0066, 0.8644], ["O", 0.665, 0.6253, 0.9102], ["Y", 0.6637, 0.8137, 0.8822], ["Al", 0.1578, 0.6754, 0.9492], ["O", 0.0832, 0.6612, 0.9148], ["Al", 0.1907, 0.5353, 0.7769], ["O", 0.8643, 0.526, 0.8132], ["Al", 0.4882, 0.8246, 0.9449], ["Y", 0.8307, 0.4816, 0.9315], ["O", 0.3305, 0.3623, 0.9087], ["Al", 0.3371, 0.3491, 0.9477], ["O", 0.8084, 0.6452, 0.9634], ["O", 0.6545, 0.3125, 0.9642], ["N", 0.0054, 0.4982, 0.964], ["O", 0.8353, 0.836, 0.6958], ["Al", 0.2519, 0.2067, 0.8857], ["Y", 0.4109, 0.8217, 0.7148], ["O", 0.9963, 0.0088, 0.6374], ["O", 0.9518, 0.416, 0.7024], ["Al", 0.8, 0.9718, 0.7113], ["Al", 0.0815, 0.2125, 0.725], ["O", 0.5329, 0.937, 0.7563], ["Al", 0.8773, 0.3342, 0.7358], ["O", 0.1235, 0.0476, 0.9036], ["O", 0.4057, 0.0979, 0.7602], ["N", 0.8231, 0.1529, 0.6405], ["N", 0.4769, 0.4863, 0.6405], ["Y", 0.2862, 0.4836, 0.6695], ["Al", 0.8526, 0.9972, 0.9456], ["N", 0.0103, 0.9951, 0.9601], ["O", 0.6782, 0.9365, 0.8034], ["Al", 0.1792, 0.6751, 0.6522], ["O", 0.3282, 0.6638, 0.6367], ["Al", 0.0712, 0.3533, 0.8388], ["O", 0.3465, 0.4524, 0.8369], ["N", 0.1052, 0.2098, 0.8585], ["N", 0.7631, 0.5393, 0.7531], ["O", 0.1664, 0.3366, 0.9627], ["O", 0.2938, 0.1787, 0.8022], ["Y", 0.6003, 0.4227, 0.8774], ["Al", 0.4994, 0.1614, 0.9418], ["Y", 0.7774, 0.2293, 0.8794], ["O", 0.6251, 0.6201, 0.8528], ["O", 0.6529, 0.9589, 0.6918], ["N", 0.6207, 0.4374, 0.6879], ["O", 0.2008, 0.7737, 0.7381], ["Al", 0.5529, 0.9336, 0.829], ["O", 0.8368, 0.6743, 0.6399], ["Al", 0.7503, 0.3356, 0.8158], ["O", 0.6813, 0.2594, 0.7317], ["Y", 0.8359, 0.4539, 0.6686], ["Y", 0.8287, 0.7202, 0.8236], ["N", 0.3241, 0.6872, 0.9623], ["Y", 0.0137, 0.85, 0.6667], ["Al", 0.0432, 0.6106, 0.8782], ["O", 0.8491, 0.5105, 0.8805], ["O", 0.2146, 0.6415, 0.6889], ["N", 0.3578, 0.1665, 0.6417], ["Al", 0.0023, 0.3356, 0.9491], ["O", 0.4691, 0.6229, 0.7012], ["N", 0.3794, 0.6297, 0.7602], ["Al", 0.6599, 0.9937, 0.654], ["O", 0.2235, 0.381, 0.7148], ["O", 0.9356, 0.3352, 0.9148], ["Al", 0.9271, 0.5763, 0.7768], ["O", 0.6597, 0.337, 0.6359], ["Y", 0.6438, 0.6568, 0.6707], ["Al", 0.266, 0.2637, 0.8326], ["O", 0.7262, 0.2147, 0.7852], ["N", 0.0189, 0.5195, 0.6389], ["O", 0.6186, 0.2647, 0.9104], ["N", 0.6694, 0.8359, 0.959], ["N", 0.4552, 0.782, 0.9056], ["O", 0.8785, 0.2679, 0.8331], ["N", 0.4922, 0.5033, 0.963], ["Al", 0.3604, 0.0061, 0.6549], ["O", 0.1599, 0.8371, 0.9636], ["Y", 0.3874, 0.9306, 0.8823], ["O", 0.8802, 0.8913, 0.8558]]}, "definitions": "The barrier for holes is the channel's valence edge less the insulator's, and that for electrons is the insulator's conduction edge less the channel's. By our own rule, the glass's valence edge passes over one filled level for every 20 anions, which in oxides usually puts it 0.2 to 0.7 eV under the highest, and with nitrogen can put it further. Its conduction edge passes over up to as many empty levels that are spread over fewer than ten atoms.", "run_times": ["r²SCAN and HSE06 on the channel's crystal (8 atoms): 8 s on 16 vCPUs (Intel Xeon).", "melt, quench and vibrations of the glass with PET-MAD, 6 runs (122 atoms): 3,334 to 5,099 s each on 4 vCPUs (AMD EPYC).", "r²SCAN relaxation of the glass in the DFT code, 6 runs (122 atoms): 118 to 398 s each on 16 vCPUs (AMD EPYC, Intel Xeon).", "levels of the glass in the DFT code, once with HSE06 and twice with dielectric-dependent PBE0, 6 runs (122 atoms): 185 to 794 s each on 16 vCPUs (AMD EPYC, Intel Xeon).", "melt and quench of the insulator on the channel with PET-MAD, 10 runs (294 atoms): 912 to 1,778 s each on 16 vCPUs (AMD EPYC, Intel Xeon).", "r²SCAN relaxation of the stack in the DFT code, 10 runs (390 atoms): 151 to 631 s each on 16 vCPUs (AMD EPYC, Intel Xeon)."]}